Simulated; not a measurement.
{"title": "Infrared bands before and after a step. Co-reactant's ligand exchange, on α-cristobalite SiO₂(101) with 4.9 single silanols per nm²: first HfCp(NMe₂)₃ binds at O–H and loses NMe₂ as HNMe₂; then H₂O replaces the grafted group's NMe₂ with OH, releasing HNMe₂; and in this step H₂O replaces the grafted group's NMe₂ with OH, releasing HNMe₂", "sort": "co-reactant's ligand exchange", "process": "Steps of this sort occur in a co-reactant's half-cycle of atomic layer deposition. These molecules and this surface are one of many combinations that were calculated for comparison, and need not be a working process.", "equation": "O–Hf(C₅H₅)(NMe₂)(OH)* + H₂O → O–Hf(C₅H₅)(OH)₂* + HNMe₂", "notation": "A star marks what is bound to the surface. The atoms before a grafted atom count the surface's hydrogens that its ligands have taken, and it may be bonded to more. Cp is cyclopentadienyl and NMe₂ is dimethylamido.", "surface": "α-cristobalite SiO₂(101) with 4.9 single silanols per nm², carrying the product of O–H* + HfCp(NMe₂)₃ → O–Hf(C₅H₅)(NMe₂)₂* + HNMe₂, and then of O–Hf(C₅H₅)(NMe₂)₂* + H₂O → O–Hf(C₅H₅)(NMe₂)(OH)* + HNMe₂. Its Hf atom is bonded to one O of the face's own", "molecules": ["HfCp(NMe₂)₃, (cyclopentadienyl)tris(dimethylamido)hafnium", "H₂O, water", "HNMe₂, dimethylamine"], "series": [{"series": "on α-cristobalite SiO₂(101) with 4.9 single silanols per nm²: first M(C₅H₅)(NMe₂)₃ binds at O–H and loses NMe₂ as HNMe₂; then H₂O replaces the grafted group's NMe₂ with OH, releasing HNMe₂; and in this step H₂O replaces the grafted group's NMe₂ with OH, releasing HNMe₂", "what_changes": "the central atom M", "here": "Hf"}, {"series": "on α-cristobalite SiO₂(101) with 4.9 single silanols per nm²: first a precursor of Hf binds at O–H and loses NMe₂ as HNMe₂; then H₂O replaces the grafted group's NMe₂ with OH, releasing HNMe₂; and in this step H₂O replaces the grafted group's NMe₂ with OH, releasing HNMe₂", "what_changes": "the rest of the precursor", "here": "HfCp(NMe₂)₃"}, {"series": "on α-cristobalite SiO₂(101) with 4.9 single silanols per nm²: H₂O replaces one NMe₂ of grafted HfCp(NMe₂)₃ after another", "what_changes": "the number of ligands already replaced", "here": 1}], "method": {"structures": "The slab was cut from the bulk crystal, with two sheets of tetrahedra. Its lowest layers are held at the bulk's places, and their cut bonds are capped with H. Its top was annealed with the learned potential PET-MAD-S 1.6, and r²SCAN+rVV10 then chose among several forms. The cell has r²SCAN+rVV10's own lattice constants. A learned potential (or in a few steps a rule) proposed the step's product, and r²SCAN+rVV10 in our DFT code relaxed it and the surface before the step. Lower forms may exist. The periodic cell is 12.86 by 12.86 Å at 99°, with about 10 Å of vacuum along z. For this record each method relaxed all but the 40 held atoms again, in that same cell, by our quasi-Newton optimiser on VASP's forces, to 0.015 eV/Å unless a doubt says otherwise.", "dft": "Plane-wave PAW DFT in VASP 6.6.1, with a cutoff of 520 eV, the Γ point alone, Gaussian smearing of 0.01 eV, a dipole correction, and no spin unless a note says so. A value is r²SCAN+rVV10's unless it names another method.", "vibrations": "Each method's force constants are from central differences of its forces, at ±0.03 Å, or ±0.015 Å for an H on C, N, O, F or another H. Only the atoms whose positions are listed move: the added and the reacting groups, some other groups whose bond to H the step stretches, shortens or turns, and some of the atoms that hold them. The others are held in place, and atoms that a translation of the slab relates share their constants.", "bands": "A band gathers nearby modes with one assignment, and gives their summed intensity and their mean wavenumber, weighted by the intensities of r²SCAN+rVV10's modes. Another method's modes, and those with every moving H replaced by D, are matched by overlap, and left out where that is poor. Modes under 300 cm⁻¹ aren't given, nor the slab's own, nor most that are dark because like groups move out of phase. A band's coupling is the kinetic energy that the held neighbours would have as free masses, as a share of its own. It's stated from 4%, where the band is less sure, and the band is left out from 8%, or from 30% for a ligand's own motion. Some that are given still lie among the slab's own phonons, and would mix with them.", "assignments": "Our code makes the assignments, by each bond's share of the potential energy and the bends' kinetic energies. Shares are rough for bends, and for bonds in a ring or a bridge, so a name with a share under half is unsure too. “On” lists a group's bonded neighbours, and a dash says nothing of a bond's order. Symmetric and antisymmetric compare a bridge's bonds to like atoms, and otherwise the like bonds of the atom that is named first. A skeletal bend changes the directions of the named atom's bonds to heavy atoms. Its share is scaled down above 1100 cm⁻¹, where such motion is mostly recoil. A group is called hydrogen-bonded if its H points towards a C, N, O or F within 2.2 Å, and weakly so within 2.6 Å. Those limits are 2.3 and 2.9 Å for a heavier chalcogen or halogen, and 1.8 and 2.05 Å for a hydride. A force constant is the Cartesian one between the bond's two atoms, along the bond, and not a valence one.", "intensities": "An intensity is the usual double-harmonic one, per mole of cells, for only the named directions of the field. The normal one is from the slope of the whole cell's dipole, so it includes the slab's screening, and is that for a field in the vacuum. That slope is found from the forces in fields of ±0.1 V/Å in PBEsol, and otherwise from the displacements. The in-plane one sums both directions, from PBEsol's Born charges by perturbation theory, with no dipole correction. These are rough on so few k-points, and what their sum misses zero by is taken off the slab's own heavy atoms. ", "anharmonicity": "“With anharmonicity” is an estimate for stretches of H, which takes each bond as a Morse oscillator whose exponent is from DFT's forces at ±0.06 Å, with one exponent for all of a carbon's H. It's rough for hydrogen-bonded groups."}, "known_errors": ["Against 27 measured bands of groups on oxides and nitrides, mostly as powders or films, r²SCAN+rVV10's wavenumbers (with anharmonicity for stretches of H, and otherwise harmonic) are a median 1.5% off, or 27 cm⁻¹, with 11 too high. 25 are within 6%, and the worst is 9% off. Of 24 differences of 20 cm⁻¹ or more between like bands, 19 have the right sign, and their median error is 60%. 2 more measured bands couldn't be matched with a calculated one. 1 hadn't finished, and couldn't turn the verdict. That missed our marks, which were a median of 2.5%, nine in ten within 6%, four signs in five, and differences to 50%.", "Intensities weren't checked on surfaces. In 21 measured bands of 8 small gases, r²SCAN+rVV10's are a median 18% off, and lie between 0.7 and 1.6 times the measured ones, which are themselves unsure by 10 to 20%.", "The former's intensities of over 10 km/mol changed by a median of under 1% (at most 87%).", "The former's intensities of over 10 km/mol changed by a median 3% (at most 25%).", "Wavenumbers are unscaled, and are for this one structure at rest, with its periodic images moving in phase. Overtones, Fermi resonances, line widths, temperature, other conformers and sites, and coupling to groups that are held are all left out."], "before_the_step": {"moving_atoms": "HfSi₂C₇H₁₃NO₃", "modes_given": "50 of 81", "bands": [{"assignment": "O–H stretch of weakly hydrogen-bonded OH on Si", "at": "O105", "modes": 1, "harmonic_per_cm": {"r²SCAN+rVV10": 3675, "rev-vdW-DF2": 3532, "PBEsol": 3527}, "with_anharmonicity_per_cm": 3471, "harmonic_with_D_per_cm": 2678, "bond_Å": {"r²SCAN+rVV10": 0.969, "rev-vdW-DF2": 0.981, "PBEsol": 0.982}, "force_constant_eV_per_Å2": 46.6, "hydrogen_bond": "2.48 Å from H to N"}, {"assignment": "O–H stretch of hydrogen-bonded OH on Hf", "at": "O131", "modes": 1, "harmonic_per_cm": {"r²SCAN+rVV10": 3662, "rev-vdW-DF2": 3525, "PBEsol": 3440}, "with_anharmonicity_per_cm": 3453, "harmonic_with_D_per_cm": 2669, "bond_Å": {"r²SCAN+rVV10": 0.968, "rev-vdW-DF2": 0.98, "PBEsol": 0.986}, "force_constant_eV_per_Å2": 46.3, "hydrogen_bond": "2.02 Å from H to O"}, {"assignment": "C–H stretch of CH on two C and Hf", "at": "C112 C113 C114 C115 C116", "modes": 5, "harmonic_per_cm": {"r²SCAN+rVV10": 3221, "rev-vdW-DF2": 3139, "PBEsol": 3147}, "range_per_cm": [3199, 3229], "with_anharmonicity_per_cm": 3096, "harmonic_with_D_per_cm": 2391, "normal_intensity_km_per_mol": {"r²SCAN+rVV10": 1.3, "rev-vdW-DF2": 1.6, "PBEsol": 2.2}, "in_plane_intensity_km_per_mol": {"PBEsol": 8.8}, "bond_Å": {"r²SCAN+rVV10": 1.082, "rev-vdW-DF2": 1.09, "PBEsol": 1.092}, "force_constant_eV_per_Å2": 33.6}, {"assignment": "antisymmetric C–H stretch of CH₃ on N", "at": "C122 C124", "modes": 2, "harmonic_per_cm": {"r²SCAN+rVV10": 3088, "rev-vdW-DF2": 3006, "PBEsol": 3019}, "range_per_cm": [3084, 3095], "with_anharmonicity_per_cm": 2956, "harmonic_with_D_per_cm": 2285, "normal_intensity_km_per_mol": {"r²SCAN+rVV10": 2.1, "rev-vdW-DF2": 1.9, "PBEsol": 0.7}, "in_plane_intensity_km_per_mol": {"PBEsol": 35}, "bond_Å": {"r²SCAN+rVV10": 1.093, "rev-vdW-DF2": 1.101, "PBEsol": 1.104}, "force_constant_eV_per_Å2": 29.8}, {"assignment": "antisymmetric C–H stretch of CH₃ on N", "at": "C122 C124", "modes": 2, "harmonic_per_cm": {"r²SCAN+rVV10": 2992, "rev-vdW-DF2": 2906, "PBEsol": 2918}, "range_per_cm": [2991, 3001], "with_anharmonicity_per_cm": 2864, "harmonic_with_D_per_cm": 2215, "normal_intensity_km_per_mol": {"r²SCAN+rVV10": 30, "rev-vdW-DF2": 23, "PBEsol": 21}, "in_plane_intensity_km_per_mol": {"PBEsol": 48}, "bond_Å": {"r²SCAN+rVV10": 1.1, "rev-vdW-DF2": 1.109, "PBEsol": 1.111}, "force_constant_eV_per_Å2": 27.8}, {"assignment": "symmetric C–H stretch of CH₃ on N", "at": "C122 C124", "modes": 2, "harmonic_per_cm": {"r²SCAN+rVV10": 2948, "rev-vdW-DF2": 2866, "PBEsol": 2874}, "range_per_cm": [2943, 2949], "with_anharmonicity_per_cm": 2819, "harmonic_with_D_per_cm": 2118, "normal_intensity_km_per_mol": {"r²SCAN+rVV10": 73, "rev-vdW-DF2": 80, "PBEsol": 70}, "in_plane_intensity_km_per_mol": {"PBEsol": 110}, "bond_Å": {"r²SCAN+rVV10": 1.1, "rev-vdW-DF2": 1.109, "PBEsol": 1.111}, "force_constant_eV_per_Å2": 27.7}, {"assignment": "antisymmetric deformation of CH₃ on N", "at": "C122 C124", "share_percent": 80, "modes": 4, "harmonic_per_cm": {"r²SCAN+rVV10": 1483, "rev-vdW-DF2": 1440, "PBEsol": 1418}, "range_per_cm": [1463, 1511], "by_field_per_cm": {"normal": 1490, "in_plane": 1481}, "harmonic_with_D_per_cm": 1068, "normal_intensity_km_per_mol": {"r²SCAN+rVV10": 6.7, "rev-vdW-DF2": 5.6, "PBEsol": 9.1}, "in_plane_intensity_km_per_mol": {"PBEsol": 20}}, {"assignment": "bend of CH on two C and Hf", "at": "C112 C113 C114 C115 C116", "share_percent": 41, "mixed_with": "C–C stretch of CH on two C and Hf (22%)", "modes": 3, "harmonic_per_cm": {"r²SCAN+rVV10": 1462, "rev-vdW-DF2": 1423, "PBEsol": 1419}, "harmonic_with_D_per_cm": 1295, "normal_intensity_km_per_mol": {"r²SCAN+rVV10": 3.3, "rev-vdW-DF2": 3.6, "PBEsol": 1.2}, "in_plane_intensity_km_per_mol": {"PBEsol": 17}}, {"assignment": "umbrella of CH₃ on N", "at": "C122 C124", "modes": 1, "harmonic_per_cm": {"r²SCAN+rVV10": 1432, "rev-vdW-DF2": 1394, "PBEsol": 1369}, "harmonic_with_D_per_cm": 1047, "normal_intensity_km_per_mol": {"r²SCAN+rVV10": 0.0, "rev-vdW-DF2": 0.0, "PBEsol": 0.0}, "in_plane_intensity_km_per_mol": {"PBEsol": 0.0}}, {"assignment": "C–C stretch of CH on two C and Hf", "at": "C113 C114 C115 C116", "share_percent": 72, "modes": 2, "harmonic_per_cm": {"r²SCAN+rVV10": 1388, "rev-vdW-DF2": 1358, "PBEsol": 1374}, "harmonic_with_D_per_cm": 1358, "normal_intensity_km_per_mol": {"r²SCAN+rVV10": 0.0, "rev-vdW-DF2": 0.0, "PBEsol": 0.0}, "in_plane_intensity_km_per_mol": {"PBEsol": 1.4}, "bond_Å": {"r²SCAN+rVV10": 1.416, "rev-vdW-DF2": 1.422, "PBEsol": 1.419}, "force_constant_eV_per_Å2": 28.9}, {"assignment": "bend of CH on two C and Hf", "at": "C112 C113 C114 C115 C116", "modes": 1, "harmonic_per_cm": {"r²SCAN+rVV10": 1278, "rev-vdW-DF2": 1242, "PBEsol": 1227}, "harmonic_with_D_per_cm": 1003, "normal_intensity_km_per_mol": {"r²SCAN+rVV10": 0.1, "rev-vdW-DF2": 0.1, "PBEsol": 0.7}, "in_plane_intensity_km_per_mol": {"PBEsol": 1.7}}, {"assignment": "rock of CH₃ on N", "at": "C122 C124", "share_percent": 67, "mixed_with": "antisymmetric deformation of CH₃ on N (16%)", "modes": 1, "harmonic_per_cm": {"r²SCAN+rVV10": 1274, "rev-vdW-DF2": 1234, "PBEsol": 1226}, "normal_intensity_km_per_mol": {"r²SCAN+rVV10": 7.4, "rev-vdW-DF2": 7.2, "PBEsol": 7.4}, "in_plane_intensity_km_per_mol": {"PBEsol": 26}}, {"assignment": "rock of CH₃ on N", "at": "C122 C124", "share_percent": 69, "mixed_with": "antisymmetric N–C stretch of CH₃ on N (19%)", "modes": 1, "harmonic_per_cm": {"r²SCAN+rVV10": 1156, "rev-vdW-DF2": 1126, "PBEsol": 1106}, "harmonic_with_D_per_cm": 927, "in_plane_intensity_km_per_mol": {"PBEsol": 1.4}}, {"assignment": "antisymmetric N–C stretch of CH₃ on N", "at": "C122 C124", "share_percent": 53, "mixed_with": "rock of CH₃ on N (34%)", "modes": 1, "harmonic_per_cm": {"r²SCAN+rVV10": 1149, "rev-vdW-DF2": 1118, "PBEsol": 1148}, "normal_intensity_km_per_mol": {"r²SCAN+rVV10": 0.3, "rev-vdW-DF2": 0.5, "PBEsol": 3.5}, "bond_Å": {"r²SCAN+rVV10": 1.456, "rev-vdW-DF2": 1.461, "PBEsol": 1.453}, "force_constant_eV_per_Å2": 19.7}, {"assignment": "C–C stretch of CH on two C and Hf", "at": "C113 C114 C115 C116", "share_percent": 63, "modes": 1, "harmonic_per_cm": {"r²SCAN+rVV10": 1147, "rev-vdW-DF2": 1122, "PBEsol": 1134}, "harmonic_with_D_per_cm": 1088, "normal_intensity_km_per_mol": {"r²SCAN+rVV10": 0.1, "rev-vdW-DF2": 0.1, "PBEsol": 0.2}, "in_plane_intensity_km_per_mol": {"PBEsol": 0.2}, "bond_Å": {"r²SCAN+rVV10": 1.416, "rev-vdW-DF2": 1.422, "PBEsol": 1.419}, "force_constant_eV_per_Å2": 28.9}, {"assignment": "bend of CH on two C and Hf", "at": "C112 C113 C114 C115 C116", "share_percent": 77, "mixed_with": "C–C stretch of CH on two C and Hf (18%)", "modes": 2, "harmonic_per_cm": {"r²SCAN+rVV10": 1081, "rev-vdW-DF2": 1052, "PBEsol": 1046}, "normal_intensity_km_per_mol": {"r²SCAN+rVV10": 0.3, "rev-vdW-DF2": 0.3, "PBEsol": 0.8}}, {"assignment": "rock of CH₃ on N", "at": "C122 C124", "share_percent": 78, "modes": 2, "harmonic_per_cm": {"r²SCAN+rVV10": 1077, "rev-vdW-DF2": 1046, "PBEsol": 1039}, "range_per_cm": [1077, 1103], "harmonic_with_D_per_cm": 832, "normal_intensity_km_per_mol": {"r²SCAN+rVV10": 0.4, "rev-vdW-DF2": 0.2, "PBEsol": 0.1}}, {"assignment": "bend of CH on two C and Hf", "at": "C112 C113 C114 C115 C116", "share_percent": 54, "mixed_with": "C–C stretch of CH on two C and Hf (31%)", "modes": 2, "harmonic_per_cm": {"r²SCAN+rVV10": 1034, "rev-vdW-DF2": 1005, "PBEsol": 1004}, "harmonic_with_D_per_cm": 784}, {"assignment": "Si–O stretch of O on Hf and Si", "at": "O98", "share_percent": 69, "modes": 1, "harmonic_per_cm": {"r²SCAN+rVV10": 1028, "rev-vdW-DF2": 995, "PBEsol": 1011}, "harmonic_with_D_per_cm": 1025, "bond_Å": {"r²SCAN+rVV10": 1.6, "rev-vdW-DF2": 1.613, "PBEsol": 1.609}, "force_constant_eV_per_Å2": 28.5}, {"assignment": "symmetric N–C stretch of CH₃ on N", "at": "C122 C124", "share_percent": 71, "modes": 1, "harmonic_per_cm": {"r²SCAN+rVV10": 965, "rev-vdW-DF2": 939, "PBEsol": 957}, "harmonic_with_D_per_cm": 836, "bond_Å": {"r²SCAN+rVV10": 1.458, "rev-vdW-DF2": 1.463, "PBEsol": 1.455}, "force_constant_eV_per_Å2": 19.5}, {"assignment": "Si–O stretch of OH on Si", "at": "O105", "share_percent": 61, "mixed_with": "motion of the slab's own bonds (23%); bend of OH on Si (15%)", "modes": 1, "harmonic_per_cm": {"r²SCAN+rVV10": 945, "rev-vdW-DF2": 919, "PBEsol": 918}, "harmonic_with_D_per_cm": 917, "normal_intensity_km_per_mol": {"r²SCAN+rVV10": 1.3, "rev-vdW-DF2": 0.2, "PBEsol": 1.3}, "bond_Å": {"r²SCAN+rVV10": 1.63, "rev-vdW-DF2": 1.644, "PBEsol": 1.641}, "force_constant_eV_per_Å2": 26.0}, {"assignment": "bend of CH on two C and Hf", "at": "C112 C113 C114 C115 C116", "modes": 2, "harmonic_per_cm": {"r²SCAN+rVV10": 919, "rev-vdW-DF2": 891, "PBEsol": 889}, "range_per_cm": [907, 925], "harmonic_with_D_per_cm": 741, "in_plane_intensity_km_per_mol": {"PBEsol": 1.7}}, {"assignment": "bend of OH on Si", "at": "O105", "share_percent": 52, "mixed_with": "Si–O stretch of OH on Si (30%)", "modes": 1, "harmonic_per_cm": {"r²SCAN+rVV10": 881, "rev-vdW-DF2": 864, "PBEsol": 866}}, {"assignment": "skeletal bend at CH on two C and Hf", "at": "C112 C113 C114 C115", "share_percent": 51, "mixed_with": "bend of CH on two C and Hf (25%); skeletal bend at Hf on five C, N and two O (20%)", "modes": 2, "harmonic_per_cm": {"r²SCAN+rVV10": 862, "rev-vdW-DF2": 835, "PBEsol": 830}, "normal_intensity_km_per_mol": {"r²SCAN+rVV10": 0.0, "rev-vdW-DF2": 0.0, "PBEsol": 0.0}, "in_plane_intensity_km_per_mol": {"PBEsol": 1.3}}, {"assignment": "bend of CH on two C and Hf", "at": "C112 C113 C114 C115 C116", "modes": 3, "harmonic_per_cm": {"r²SCAN+rVV10": 819, "rev-vdW-DF2": 794, "PBEsol": 793}, "range_per_cm": [811, 832], "by_field_per_cm": {"normal": 815, "in_plane": 820}, "harmonic_with_D_per_cm": 634}, {"assignment": "bend of OH on Hf", "at": "O131", "coupling_percent": 16, "modes": 1, "harmonic_per_cm": {"r²SCAN+rVV10": 741, "rev-vdW-DF2": 735}, "harmonic_with_D_per_cm": 533}, {"assignment": "skeletal bend at CH on two C and Hf", "at": "C112 C113 C114 C115", "share_percent": 78, "modes": 2, "harmonic_per_cm": {"r²SCAN+rVV10": 629, "rev-vdW-DF2": 606, "PBEsol": 612}, "harmonic_with_D_per_cm": 552, "normal_intensity_km_per_mol": {"r²SCAN+rVV10": 1.1, "rev-vdW-DF2": 0.8, "PBEsol": 1.7}}, {"assignment": "torsion of OH on Hf", "at": "O131", "share_percent": 77, "coupling_percent": 16, "modes": 1, "harmonic_per_cm": {"r²SCAN+rVV10": 558, "rev-vdW-DF2": 549, "PBEsol": 601}, "harmonic_with_D_per_cm": 414}, {"assignment": "Hf–N stretch of N on two C and Hf", "at": "N123", "share_percent": 38, "mixed_with": "skeletal bend at N on two C and Hf (22%); symmetric N–C stretch of CH₃ on N (15%)", "modes": 1, "harmonic_per_cm": {"r²SCAN+rVV10": 540, "rev-vdW-DF2": 529, "PBEsol": 530}, "harmonic_with_D_per_cm": 473, "normal_intensity_km_per_mol": {"r²SCAN+rVV10": 1.8, "rev-vdW-DF2": 3.1, "PBEsol": 7.8}, "bond_Å": {"r²SCAN+rVV10": 2.039, "rev-vdW-DF2": 2.052, "PBEsol": 2.047}, "force_constant_eV_per_Å2": 17.0}], "strongest_left_out_for_their_coupling": ["Hf–O stretch of OH on Hf", "skeletal bend at Hf on five C, N and two O", "torsion of OH on Si", "torsion of CH₃ on N", "Hf–O stretch of O on Hf and Si"]}, "after_the_step": {"moving_atoms": "HfSi₂C₅H₈O₄", "modes_given": "34 of 60", "bands": [{"assignment": "O–H stretch of weakly hydrogen-bonded OH on Hf", "at": "O134", "modes": 1, "harmonic_per_cm": {"r²SCAN+rVV10": 3707, "rev-vdW-DF2": 3581, "PBEsol": 3512}, "with_anharmonicity_per_cm": 3514, "harmonic_with_D_per_cm": 2698, "bond_Å": {"r²SCAN+rVV10": 0.968, "rev-vdW-DF2": 0.979, "PBEsol": 0.984}, "force_constant_eV_per_Å2": 47.1, "hydrogen_bond": "2.26 Å from H to O"}, {"assignment": "O–H stretch of hydrogen-bonded OH on Hf", "at": "O131", "modes": 1, "harmonic_per_cm": {"r²SCAN+rVV10": 3669, "rev-vdW-DF2": 3537, "PBEsol": 3403}, "with_anharmonicity_per_cm": 3458, "harmonic_with_D_per_cm": 2675, "bond_Å": {"r²SCAN+rVV10": 0.968, "rev-vdW-DF2": 0.979, "PBEsol": 0.987}, "force_constant_eV_per_Å2": 46.4, "hydrogen_bond": "2.01 Å from H to O"}, {"assignment": "O–H stretch of hydrogen-bonded OH on Si", "at": "O105", "modes": 1, "harmonic_per_cm": {"r²SCAN+rVV10": 3374, "rev-vdW-DF2": 3226, "PBEsol": 3078}, "with_anharmonicity_per_cm": 3116, "harmonic_with_D_per_cm": 2463, "bond_Å": {"r²SCAN+rVV10": 0.983, "rev-vdW-DF2": 0.995, "PBEsol": 1.005}, "force_constant_eV_per_Å2": 40.0, "hydrogen_bond": "1.83 Å from H to O"}, {"assignment": "C–H stretch of CH on two C and Hf", "at": "C112 C113 C114 C115 C116", "modes": 5, "harmonic_per_cm": {"r²SCAN+rVV10": 3213, "rev-vdW-DF2": 3132, "PBEsol": 3147}, "range_per_cm": [3196, 3228], "with_anharmonicity_per_cm": 3089, "harmonic_with_D_per_cm": 2382, "normal_intensity_km_per_mol": {"r²SCAN+rVV10": 0.3, "rev-vdW-DF2": 0.6, "PBEsol": 0.5}, "in_plane_intensity_km_per_mol": {"PBEsol": 4.2}, "bond_Å": {"r²SCAN+rVV10": 1.082, "rev-vdW-DF2": 1.09, "PBEsol": 1.092}, "force_constant_eV_per_Å2": 33.6}, {"assignment": "bend of CH on two C and Hf", "at": "C112 C113 C114 C115 C116", "share_percent": 52, "mixed_with": "C–C stretch of CH on two C and Hf (35%)", "modes": 2, "harmonic_per_cm": {"r²SCAN+rVV10": 1463, "rev-vdW-DF2": 1425, "PBEsol": 1425}, "normal_intensity_km_per_mol": {"r²SCAN+rVV10": 0.9, "rev-vdW-DF2": 0.9, "PBEsol": 0.7}, "in_plane_intensity_km_per_mol": {"PBEsol": 4.1}}, {"assignment": "C–C stretch of CH on two C and Hf", "at": "C113 C114 C115 C116", "share_percent": 72, "modes": 2, "harmonic_per_cm": {"r²SCAN+rVV10": 1387, "rev-vdW-DF2": 1356, "PBEsol": 1371}, "harmonic_with_D_per_cm": 1356, "normal_intensity_km_per_mol": {"r²SCAN+rVV10": 0.0, "rev-vdW-DF2": 0.0, "PBEsol": 0.0}, "in_plane_intensity_km_per_mol": {"PBEsol": 0.3}, "bond_Å": {"r²SCAN+rVV10": 1.417, "rev-vdW-DF2": 1.422, "PBEsol": 1.419}, "force_constant_eV_per_Å2": 28.8}, {"assignment": "C–C stretch of CH on two C and Hf", "at": "C113 C114 C115 C116", "share_percent": 64, "modes": 1, "harmonic_per_cm": {"r²SCAN+rVV10": 1145, "rev-vdW-DF2": 1121, "PBEsol": 1133}, "harmonic_with_D_per_cm": 1086, "normal_intensity_km_per_mol": {"r²SCAN+rVV10": 0.2, "rev-vdW-DF2": 0.2, "PBEsol": 0.2}, "in_plane_intensity_km_per_mol": {"PBEsol": 0.2}, "bond_Å": {"r²SCAN+rVV10": 1.417, "rev-vdW-DF2": 1.422, "PBEsol": 1.419}, "force_constant_eV_per_Å2": 28.8}, {"assignment": "bend of CH on two C and Hf", "at": "C112 C113 C114 C115 C116", "share_percent": 79, "mixed_with": "C–C stretch of CH on two C and Hf (19%)", "modes": 2, "harmonic_per_cm": {"r²SCAN+rVV10": 1082, "rev-vdW-DF2": 1053, "PBEsol": 1047}, "in_plane_intensity_km_per_mol": {"PBEsol": 1.7}}, {"assignment": "bend of OH on Si", "at": "O105", "share_percent": 72, "modes": 1, "harmonic_per_cm": {"r²SCAN+rVV10": 1077, "rev-vdW-DF2": 1063, "PBEsol": 1112}, "harmonic_with_D_per_cm": 792}, {"assignment": "Si–O stretch of O on Hf and Si", "at": "O98", "share_percent": 68, "mixed_with": "Hf–O stretch of O on Hf and Si (17%)", "modes": 1, "harmonic_per_cm": {"r²SCAN+rVV10": 1058, "rev-vdW-DF2": 1027, "PBEsol": 1032}, "harmonic_with_D_per_cm": 1059, "bond_Å": {"r²SCAN+rVV10": 1.599, "rev-vdW-DF2": 1.611, "PBEsol": 1.61}, "force_constant_eV_per_Å2": 28.2}, {"assignment": "bend of CH on two C and Hf", "at": "C112 C113 C114 C115 C116", "share_percent": 59, "mixed_with": "C–C stretch of CH on two C and Hf (34%)", "modes": 2, "harmonic_per_cm": {"r²SCAN+rVV10": 1033, "rev-vdW-DF2": 1005, "PBEsol": 1005}, "harmonic_with_D_per_cm": 785}, {"assignment": "Si–O stretch of OH on Si", "at": "O105", "modes": 1, "harmonic_per_cm": {"r²SCAN+rVV10": 949, "rev-vdW-DF2": 916, "PBEsol": 936}, "harmonic_with_D_per_cm": 948, "bond_Å": {"r²SCAN+rVV10": 1.618, "rev-vdW-DF2": 1.632, "PBEsol": 1.626}, "force_constant_eV_per_Å2": 27.6}, {"assignment": "bend of CH on two C and Hf", "at": "C112 C113 C114 C115 C116", "modes": 2, "harmonic_per_cm": {"r²SCAN+rVV10": 912, "rev-vdW-DF2": 882, "PBEsol": 880}, "range_per_cm": [907, 920], "harmonic_with_D_per_cm": 737, "normal_intensity_km_per_mol": {"r²SCAN+rVV10": 0.3, "rev-vdW-DF2": 0.3, "PBEsol": 0.2}, "in_plane_intensity_km_per_mol": {"PBEsol": 1.2}}, {"assignment": "skeletal bend at CH on two C and Hf", "at": "C112 C113 C114 C115", "share_percent": 52, "mixed_with": "bend of CH on two C and Hf (25%); skeletal bend at Hf on five C and three O (19%)", "modes": 2, "harmonic_per_cm": {"r²SCAN+rVV10": 861, "rev-vdW-DF2": 834, "PBEsol": 830}, "normal_intensity_km_per_mol": {"r²SCAN+rVV10": 0.0, "rev-vdW-DF2": 0.1, "PBEsol": 0.1}, "in_plane_intensity_km_per_mol": {"PBEsol": 0.5}}, {"assignment": "bend of CH on two C and Hf", "at": "C112 C113 C114 C115 C116", "modes": 3, "harmonic_per_cm": {"r²SCAN+rVV10": 820, "rev-vdW-DF2": 794, "PBEsol": 790}, "range_per_cm": [810, 825], "harmonic_with_D_per_cm": 631}, {"assignment": "torsion of OH on Si", "at": "O105", "share_percent": 52, "mixed_with": "bend of OH on Hf (33%)", "modes": 1, "harmonic_per_cm": {"r²SCAN+rVV10": 755, "rev-vdW-DF2": 748, "PBEsol": 803}, "harmonic_with_D_per_cm": 533}, {"assignment": "skeletal bend at CH on two C and Hf", "at": "C112 C113 C114 C115", "share_percent": 78, "modes": 2, "harmonic_per_cm": {"r²SCAN+rVV10": 631, "rev-vdW-DF2": 607, "PBEsol": 613}, "harmonic_with_D_per_cm": 551, "normal_intensity_km_per_mol": {"r²SCAN+rVV10": 0.3, "rev-vdW-DF2": 0.5, "PBEsol": 0.1}}, {"assignment": "Hf–O stretch of OH on Hf", "at": "O134", "share_percent": 72, "coupling_percent": 14, "modes": 1, "harmonic_per_cm": {"r²SCAN+rVV10": 595, "rev-vdW-DF2": 577, "PBEsol": 585}, "harmonic_with_D_per_cm": 603, "normal_intensity_km_per_mol": {"r²SCAN+rVV10": 0.1, "rev-vdW-DF2": 0.1, "PBEsol": 3.1}, "bond_Å": {"r²SCAN+rVV10": 1.98, "rev-vdW-DF2": 1.993, "PBEsol": 1.985}, "force_constant_eV_per_Å2": 17.9}, {"assignment": "torsion of OH on Hf", "at": "O131", "share_percent": 77, "coupling_percent": 16, "modes": 1, "harmonic_per_cm": {"r²SCAN+rVV10": 534, "rev-vdW-DF2": 522, "PBEsol": 608}, "harmonic_with_D_per_cm": 397}, {"assignment": "torsion of OH on Hf", "at": "O134", "coupling_percent": 15, "modes": 1, "harmonic_per_cm": {"r²SCAN+rVV10": 462, "rev-vdW-DF2": 463, "PBEsol": 517}, "harmonic_with_D_per_cm": 350}, {"assignment": "symmetric Hf–C stretch of CH on two C and Hf", "at": "C112 C113 C114 C116", "share_percent": 54, "mixed_with": "skeletal bend at Hf on five C and three O (30%)", "coupling_percent": 27, "modes": 1, "harmonic_per_cm": {"r²SCAN+rVV10": 303, "rev-vdW-DF2": 294, "PBEsol": 298}, "harmonic_with_D_per_cm": 285, "bond_Å": {"r²SCAN+rVV10": 2.504, "rev-vdW-DF2": 2.511, "PBEsol": 2.499}, "force_constant_eV_per_Å2": 3.2}], "strongest_left_out_for_their_coupling": ["bend of OH on Hf", "Hf–O stretch of OH on Hf", "skeletal bend at Hf on five C and three O", "Hf–O stretch of O on Hf and Si"]}, "difference_spectrum": {"about": "r²SCAN+rVV10's harmonic spectrum of the moving groups alone, after the step less before, for a field along the normal, with Gaussian lines 20 cm⁻¹ wide at half height. A band that only shifts makes a loss beside a gain, though one of the two can be too low or too weak to be listed. Gases aren't included. Nor are any groups that were held, whose intensities can change by as much or more, as an adsorbate screens or turns them.", "peaks": [{"per_cm": 3707, "mostly": "O–H stretch of weakly hydrogen-bonded OH on Hf"}, {"per_cm": 3677, "mostly": "O–H stretch of weakly hydrogen-bonded OH on Si"}, {"per_cm": 3374, "mostly": "O–H stretch of hydrogen-bonded OH on Si"}, {"per_cm": 3084, "loss": 2.0, "mostly": "antisymmetric C–H stretch of CH₃ on N"}, {"per_cm": 2991, "mostly": "antisymmetric C–H stretch of CH₃ on N"}, {"per_cm": 2947, "loss": 69, "mostly": "symmetric C–H stretch of CH₃ on N"}, {"per_cm": 1511, "loss": 2.9, "mostly": "antisymmetric deformation of CH₃ on N"}, {"per_cm": 1466, "loss": 4.2, "mostly": "bend of CH on two C and Hf"}, {"per_cm": 1275, "loss": 7.5, "mostly": "rock of CH₃ on N"}, {"per_cm": 1156, "mostly": "rock of CH₃ on N"}, {"per_cm": 1058, "mostly": "Si–O stretch of O on Hf and Si"}, {"per_cm": 1029, "mostly": "Si–O stretch of O on Hf and Si"}], "held_groups": "By PBEsol's forces in fields of ±0.1 V/Å, and with each bond as a local mode, the held bonds' stretches' summed normal intensity goes from 279 to 226 km/mol for 6 O–H."}, "run_times": ["r²SCAN+rVV10 relaxation in VASP, after a rough warm-up in PBEsol, 2 runs (126 to 133 atoms): 1,438 to 2,014 s each on 32 vCPUs (AMD EPYC, Intel Xeon).", "r²SCAN+rVV10 force constants and dipole derivatives by finite differences in VASP, after a rough warm-up in PBEsol, 15 runs (126 to 133 atoms): 1,019 to 12,452 s each on 32 vCPUs (AMD EPYC, Intel Xeon).", "rev-vdW-DF2 relaxation in VASP, after a rough warm-up in PBEsol, 2 runs (126 to 133 atoms): 2,032 to 2,133 s each on 16 vCPUs (AMD EPYC).", "rev-vdW-DF2 force constants and dipole derivatives by finite differences in VASP, after a rough warm-up in PBEsol, 10 runs (126 to 133 atoms): 1,341 to 10,222 s each on 16 vCPUs (AMD EPYC, Intel Xeon).", "PBEsol relaxation in VASP, after a rough warm-up in PBEsol, 2 runs (126 to 133 atoms): 1,736 to 1,856 s each on 16 vCPUs (AMD EPYC).", "PBEsol force constants and dipole derivatives by finite differences in VASP, after a rough warm-up in PBEsol, 10 runs (126 to 133 atoms): 816 to 5,238 s each on 16 vCPUs (AMD EPYC).", "PBEsol Born charges by perturbation theory in VASP, after a rough warm-up in PBEsol, 2 runs (126 to 133 atoms): 3,232 to 13,263 s each on 16 vCPUs (AMD EPYC, Intel Xeon).", "PBEsol forces in two fields along the normal in VASP, after a rough warm-up in PBEsol, 2 runs (126 to 133 atoms): 407 to 409 s each on 16 vCPUs (AMD EPYC)."]}